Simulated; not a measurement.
{"material": "Fd-3m YNi₂(100) on P-6m2 MoP(10-10)", "family": "joints between two conductors", "design": {"substrate": "MoP", "film": "YNi2", "fit": 1}, "method": "One abrupt interface between two stoichiometric slabs in vacuum, at 0 K, with the film strained to the substrate. Indices are on the axes of each space group's standard setting. Each crystal was relaxed beforehand in r²SCAN+rVV10 in VASP. The learned potential PET-MAD ranked its faces and endings, and with D3 chose the arrangement, and but for magnetic metals and some other magnets set the film's thinning and inner displacements and each slab's far face, which DFT holds as they are. r²SCAN+rVV10 in our DFT code (PAW, 480 eV, dipole correction) relaxed up to 6 Å on each side of the interface, and the same atoms of each slab alone, for up to three pairs of endings. The values are those of the pair with the highest work of separation less the cost of its two cuts, which is the potential's less what the bare slabs gain in DFT.", "check_against_measurements": {"summary": "The works were compared with published values for 30 pairs. The 6 pairs of solid elements, whose values rest on estimated surface energies, were 0.27 J/m² off (root mean square), but the 24 of a metal on a carbide, nitride or boride, mostly measured as liquid drops and then raised by 28% (the median by which the solid metals' calculated surface energies exceed their liquids' measured surface tensions), were 1.3 J/m² too high on average, and their differences hardly beat predicting none (1.15 against 1.26 J/m²). The work functions of 41 faces, nearly all of elements, were 0.31 eV off, and 0.11 eV too low on average. Works between other compounds, and the distance, are unchecked. About a fifth of the library was added after this comparison: most of its magnets, ordered alloys and semimetals, every crystal of over 24 atoms, and those with Pr, Nd or a noble gas.", "properties": {"work of separation": {"bar": "missed, with an error in a change of 1.18 J/m², against a bar of 0.45 and 1.44 for predicting no change", "least_change_taken_as_resolved": "1.45 J/m²"}, "contact potential": {"bar": "missed, with an error in a change of 0.41 eV, against a bar of 0.30 and 0.82 for predicting no change", "least_change_taken_as_resolved": "0.45 eV"}}}, "warnings": ["Nothing tests how far the two crystals would react in time, or whether this interface could be grown. Other faces, endings or oxygen contents can give very different values."], "substrate": {"formula": "MoP", "space_group": "P-6m2", "lattice_lengths_A": [3.229, 3.229, 3.18], "face": "(10-10)", "cells_in_the_ending": 1, "outer_planes_before_relaxing": "P, Mo at 0.9 Å, P at 2.8 Å", "on_the_relaxed_bare_face": "each element's outermost atom lies at a depth of 0.0 Å for P and 1.0 Å for Mo", "bare_work_function_eV": 5.41}, "film": {"formula": "YNi2", "space_group": "Fd-3m", "lattice_lengths_A": [7.101, 7.101, 7.101], "face": "(100)", "cells_in_the_ending": 1, "outer_planes_before_relaxing": "Ni₂, Y at 0.9 Å, Ni₂ at 1.8 Å, Y at 2.7 Å", "on_the_relaxed_bare_face": "each element's outermost atom lies at a depth of 0.0 Å for Ni and 0.2 Å for Y", "note": "The lattice lengths are the unstrained crystal's, and the bare levels the strained film's.", "bare_work_function_eV": 3.96}, "fit": "2 cells of YNi₂(100) on 5 of MoP(10-10), with [010] along [1-21-6], in 51.3 Å² and 92 atoms; the film is strained by +1.7% and +0.1% in the plane and −0.8% along its normal", "values": {"work_of_separation_J_per_m2": 3.72, "shortest_distance_across_A": 2.15, "contact_potential_eV": -1.45}, "standard_errors": {}, "definitions": {"work_of_separation_J_per_m2": "The energy to part the interface into two relaxed slabs, with the film still strained.", "shortest_distance_across_A": "The shortest distance between an atom of the substrate and one of the film.", "contact_potential_eV": "The film's work function less the substrate's, on the bare faces that join."}, "search": ["the learned potential PET-MAD, with D3's dispersion, relaxed 32 placings of 2 pairs of endings, and has a work of separation of 4.01 J/m² for this one", "MoP ends, before relaxing and in one cell of its face, in P, Mo at 0.9 Å, P at 2.8 Å", "YNi₂ ends, before relaxing and in one cell of its face, in Ni₂, Y at 0.9 Å, Ni₂ at 1.8 Å, Y at 2.7 Å"], "other_endings": ["in the same DFT with YNi₂ ending in Y, Ni₂ at 0.9 Å, Y at 1.8 Å, Ni₂ at 2.7 Å, which ranks 0.16 J/m² behind: contact potential −2.59 eV and work of separation 3.52 J/m², with a bare work function of 2.82 eV for YNi₂ and Ni–P nearest across (its joined cell's furthest atom, of Ni, moved 2.94 Å; less sure, for a rearranged joined cell, a rearranged bare slab, the start of a reaction or of mixing and a slab that may have changed form)"], "bonding": "shortest distance across 2.15 Å (Ni–P, the film's atom first); contacts within 1.17 times their covalent radii and 0.7 Å of both atoms' shortest: Ni–P 13.6 per nm² at 2.15–2.41 Å, Y–P 3.9 per nm² at 2.68–2.69 Å, Ni–Mo 1.9 per nm² at 2.85 Å, Y–Mo 3.9 per nm² at 3.21–3.30 Å", "structure": {"cell_A": [[-6.36, 3.229, 0.0], [-3.18, -6.458, 0.0], [0.0, 0.0, 38.4]], "symbols": "Mo P Mo P Mo P Mo P Mo P Mo P Mo P Mo P Mo P Mo P Mo P Mo P Mo P Mo P Mo P Mo P Mo P Mo P Mo P Mo P Mo P Mo P Mo P Mo P Mo P Y Ni Ni Y Ni Ni Y Ni Ni Y Ni Ni Y Ni Ni Y Ni Ni Y Ni Ni Y Ni Ni Y Ni Ni Y Ni Ni Y Ni Ni Y Ni Ni Y Ni Ni Y Ni Ni", "substrate_atoms": 50, "positions_from_the_learned_potential_A": [[-6.36, -0.0, 6.76], [-4.77, -1.62, 7.46], [-6.36, -1.62, 9.37], [-4.77, -3.23, 10.29], [-6.36, -0.0, 12.16], [-4.77, -1.61, 13.09], [-6.36, -1.62, 14.94], [-4.78, -3.23, 15.87], [-6.37, -3.21, 17.7], [-4.75, -1.59, 18.68], [-0.0, -0.0, 6.76], [-4.77, 1.61, 7.46], [-6.36, 1.61, 9.37], [-4.77, 0.0, 10.29], [-6.36, 3.23, 12.16], [-4.77, 1.61, 13.09], [-6.36, 1.61, 14.94], [-4.78, -0.0, 15.84], [-6.35, -0.01, 17.67], [-4.72, 1.58, 18.73], [-3.18, -0.0, 6.76], [-1.59, -1.62, 7.46], [-3.18, -1.62, 9.37], [-1.59, -3.23, 10.29], [-3.18, -0.0, 12.16], [-1.59, -1.61, 13.09], [-3.18, -1.62, 14.94], [-7.95, -0.01, 15.87], [-3.2, -3.24, 17.7], [-1.56, -1.65, 18.61], [-6.36, -3.23, 6.76], [-4.77, -4.85, 7.46], [-3.18, 1.61, 9.37], [-1.59, 0.0, 10.29], [-6.36, -3.23, 12.16], [-4.77, -4.84, 13.09], [-6.36, -4.84, 14.94], [-1.57, 0.0, 15.86], [-3.18, -0.03, 17.65], [-4.89, -4.88, 18.74], [-3.18, -3.23, 6.76], [-7.95, -1.62, 7.46], [-3.18, -4.84, 9.37], [-7.95, -3.23, 10.29], [-3.18, -3.23, 12.16], [-7.95, -1.61, 13.09], [-3.18, -4.84, 14.95], [-7.96, -3.23, 15.88], [-3.18, -6.45, 17.71], [-7.98, -1.56, 18.77], [-5.88, 0.6, 31.64], [-3.09, 0.18, 30.61], [-7.08, -3.83, 30.62], [-5.08, -1.83, 29.79], [-4.72, 0.99, 29.0], [-5.46, -4.64, 29.0], [-2.7, -1.02, 28.05], [-6.28, 1.81, 27.21], [-5.48, -0.61, 27.21], [-3.5, 1.41, 26.34], [-1.51, -0.61, 25.46], [-3.89, -1.42, 25.46], [-5.9, 0.6, 24.56], [-3.09, 0.17, 23.7], [-7.06, -3.86, 23.71], [-5.07, -1.84, 22.83], [-4.77, 0.94, 22.04], [-5.36, -4.7, 22.03], [-2.88, -0.69, 20.74], [-6.37, 1.68, 20.17], [-5.75, -0.67, 20.37], [-4.29, -4.25, 31.64], [-7.86, -1.44, 30.61], [-2.31, -2.22, 30.62], [-0.31, -0.21, 29.79], [-3.13, -3.85, 29.0], [-7.05, 0.2, 29.0], [-7.47, -2.63, 28.05], [-4.69, -3.04, 27.21], [-3.89, -5.46, 27.21], [-1.91, -3.44, 26.34], [-6.28, -2.23, 25.46], [-8.66, -3.04, 25.46], [-4.27, -4.27, 24.56], [-7.86, -1.44, 23.71], [-2.32, -2.2, 23.75], [-0.33, -0.23, 22.75], [-3.06, -3.78, 22.07], [-7.15, 0.24, 22.07], [-7.29, -3.08, 20.89], [-4.66, -3.15, 20.18], [-3.43, -5.27, 20.24]], "relaxed_positions_A": [[-6.36, -0.0, 6.76], [-4.77, -1.62, 7.46], [-6.36, -1.62, 9.37], [-4.77, -3.23, 10.29], [-6.36, 0.0, 12.16], [-4.77, -1.61, 13.09], [-6.37, -1.62, 14.95], [-4.78, -3.24, 15.87], [-6.37, -3.22, 17.72], [-4.77, -1.61, 18.73], [-0.0, -0.0, 6.76], [-4.77, 1.61, 7.46], [-6.36, 1.61, 9.37], [-4.77, 0.0, 10.29], [-6.36, 3.23, 12.16], [-4.77, 1.61, 13.09], [-6.36, 1.61, 14.94], [-4.78, -0.01, 15.86], [-6.35, -0.02, 17.71], [-4.72, 1.59, 18.75], [-3.18, -0.0, 6.76], [-1.59, -1.62, 7.46], [-3.18, -1.62, 9.37], [-1.59, -3.23, 10.29], [-3.18, 0.0, 12.16], [-1.59, -1.61, 13.09], [-3.18, -1.63, 14.95], [-7.95, -0.01, 15.88], [-3.21, -3.25, 17.71], [-1.57, -1.67, 18.67], [-6.36, -3.23, 6.76], [-4.77, -4.85, 7.46], [-3.18, 1.61, 9.37], [-1.59, 0.0, 10.29], [-6.36, -3.23, 12.16], [-4.77, -4.84, 13.09], [-6.37, -4.84, 14.95], [-1.58, -0.0, 15.87], [-3.19, -0.02, 17.69], [-4.88, -4.88, 18.78], [-3.18, -3.23, 6.76], [-7.95, -1.62, 7.46], [-3.18, -4.84, 9.37], [-7.95, -3.23, 10.29], [-3.18, -3.23, 12.16], [-7.95, -1.61, 13.09], [-3.18, -4.84, 14.95], [-7.97, -3.23, 15.89], [-3.19, -6.47, 17.73], [-8.02, -1.58, 18.78], [-5.83, 0.62, 31.73], [-3.04, 0.21, 30.71], [-7.03, -3.8, 30.71], [-5.04, -1.8, 29.88], [-4.67, 1.02, 29.09], [-5.41, -4.61, 29.09], [-2.65, -0.99, 28.15], [-6.23, 1.83, 27.3], [-5.44, -0.58, 27.3], [-3.45, 1.43, 26.44], [-1.46, -0.59, 25.55], [-3.85, -1.39, 25.55], [-5.85, 0.62, 24.64], [-3.04, 0.21, 23.81], [-7.01, -3.82, 23.8], [-5.01, -1.81, 22.89], [-4.71, 0.99, 22.15], [-5.33, -4.65, 22.12], [-2.81, -0.63, 20.81], [-6.33, 1.74, 20.22], [-5.58, -0.57, 20.45], [-4.24, -4.22, 31.73], [-7.81, -1.41, 30.71], [-2.26, -2.19, 30.71], [-0.27, -0.19, 29.88], [-3.08, -3.83, 29.09], [-7.0, 0.23, 29.09], [-7.42, -2.6, 28.15], [-4.64, -3.01, 27.3], [-3.84, -5.43, 27.3], [-1.86, -3.41, 26.44], [-6.23, -2.2, 25.55], [-8.62, -3.01, 25.55], [-4.22, -4.24, 24.64], [-7.82, -1.41, 23.79], [-2.27, -2.17, 23.82], [-0.26, -0.2, 22.83], [-3.01, -3.77, 22.13], [-7.08, 0.25, 22.14], [-7.22, -3.01, 20.9], [-4.58, -3.15, 20.25], [-3.44, -5.31, 20.33]], "largest_force_eV_per_A": 0.019}, "run_times": ["structure search with the learned potential PET-MAD and D3 (92 atoms): 280 s on 16 vCPUs (AMD EPYC).", "r²SCAN+rVV10 relaxation of a slab in our DFT code, 5 runs (42 to 92 atoms): 51 to 143 s each on 16 vCPUs (AMD EPYC, Intel Xeon).", "r²SCAN+rVV10 single point of a slab in our DFT code, 5 runs (42 to 92 atoms): 44 to 329 s each on 16 vCPUs (AMD EPYC)."]}